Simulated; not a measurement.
{"fragment": "CHC(C)CHCHC", "formula": "C6H3", "face": "NiSi₂(111)", "about": "Part of a network of reactions for the thermal atomic layer deposition of NiSi2 on itself. The slab was cut from the crystal at rev-vdW-DF2's lattice (a = 5.437 Å), and is 10.9 Å thick, with its lowest 50% of atoms held and Si outermost. In rev-vdW-DF2 it had the lowest surface energy of 18 endings of 9 low-index faces that aren't polar, each in its smallest cell, at chemical potentials midway between those of the film's equilibria with its two neighbouring solids. In rev-vdW-DF2's tests of this slab with Cl, CO and an adatom, a finer k-mesh than the energies' moved an energy of adsorption by up to 0.02 eV (2.5%), a wider cell (where the site was the same) by 0.009 eV (1.1%), and more held layers by 0.01 eV (1.2%), where the percentages are of those energies' mean size.", "method": "Plane-wave PAW DFT. rev-vdW-DF2 made the structures and vibrations, from starts that learned potentials proposed, and r²SCAN+rVV10, optB88-vdW and RPBE are single points on those structures. optB88-vdW is close kin to rev-vdW-DF2, so their agreement shows little, and RPBE has no dispersion, so it binds large fragments too weakly. A star marks what is adsorbed. Each fragment is alone in its cell on a clean face, where a film that grows is crowded and rough. Energies are electronic, with no zero-point energy unless they say so. The slab is Ni36Si72, with its lowest 54 atoms held, in a cell of 1.15 nm² by 27.5 Å, with a dipole correction. Its k-mesh is 2×2 shifted for structures and 3×3 shifted for energies, which are extrapolated from a Gaussian smearing of 0.2 eV. Each energy had a search for lower electronic states. rev-vdW-DF2's also tested for a magnet, and the other methods have spin only where it found one. Free molecules and solids were relaxed in rev-vdW-DF2 too, in cells and meshes of their own, and each method has one cutoff for them and the slab. Atoms count as bonded within 1.22 times the sum of their covalent radii plus 0.1 Å, and hollows of different stacking aren't told apart. Wavenumbers are with the slab held still, so by the reduced mass the stretch of a bond to one of its atoms is too low, by up to about half where that atom is much the lighter.", "search": "The learned potential PET-MAD relaxed 112 starts, which were made by docking it at random sites. It then tried 96 changes to the lowest. Another learned potential relaxed 144 more starts. DFT relaxed 2 of the proposed structures.", "known_errors": ["Against 9 binding energies of H, O and small molecules on Ru, Rh and Ir, derived from measurements, the mean absolute error was 0.33 eV (29% of the mean size) in rev-vdW-DF2, 0.49 (43%) in r²SCAN+rVV10, 0.33 (29%) in optB88-vdW and 0.29 (25%) in RPBE. In rev-vdW-DF2, all of them were too strong. RPBE's error is mostly that of NH₃ and two alkanes, which it binds too weakly or not at all. In rev-vdW-DF2, 7 differences between them of over 0.2 eV (0.61 on average) were 25% off, and 100% had the right sign. So rev-vdW-DF2 missed our pass mark (0.2 eV and 25%, with differences under 50% off and 85% right in sign). Trends between faces are barely tested. No measured case had a halogen, a precursor or a large ligand, or was on Mo or a compound.", "A random 75 early fragments were searched again, about three times as hard and from another seed. In rev-vdW-DF2 that found a state over 0.1 eV lower (3% of a mean formation energy) in 6 of them, by at most 0.8 eV. The larger ones among them had had about 50 to 65 starts on PET-MAD, where later ones have 112."], "first_starts_that_became_something_else_on_PET-MAD": {"cyclo[C(CHCHC)CCH]*": 16, "cyclo[C(CH)CCCHCH]*": 10, "cyclo[CCH(C(C)(CH))CH]*": 6, "cyclo[C(CH)CCH(CHC)]*": 4, "others": 9}, "formation_energy_eV": {"reaction": "6 CH4(g) → CHC(C)CHCHC* + 10.5 H2(g)", "rev-vdW-DF2": 8.89, "r²SCAN+rVV10": 9.95, "optB88-vdW": 8.75, "RPBE": 10.7, "range": "1.95 eV, 20% of their mean size (1.20 eV without RPBE)", "signs": "agree"}, "in_rev-vdW-DF2": {"bonded": "C to 1 Ni and 2 Si; C to 1 Ni and 1 Si; C to 1 Si", "bonds_to_the_slab_Å": {"C1–Si(s)": [1.87, 1.88], "C1–Ni(s)": [2.16], "C7–Si(s)": [1.83], "C7–Ni(s)": [1.97], "C8–Si(s)": [1.83]}, "own_bonds_Å": {"C1–C2": 1.46, "C2–H3": 1.1, "C2–C4": 1.38, "C4–H5": 1.09, "C4–C6": 1.46, "C6–C7": 1.42, "C6–C8": 1.42, "C8–H9": 1.09}, "bader_charge_e": -3.23, "bader_charges_e": {"C1": -1.49, "C2": -0.02, "H3": 0.03, "C4": -0.05, "H5": 0.03, "C6": 0.01, "C7": -1.01, "C8": -0.79, "H9": 0.05}, "work_function_eV": {"clean": 4.74, "with_it": 4.49}, "d_band_centre_of_the_bonded_atoms_when_clean_eV": -2.67, "largest_move_of_a_slab_atom_Å": 0.88, "structure_Å": "C1 0.00 0.00 1.18; C2 0.72 -0.62 2.28; H3 1.28 0.03 2.96; C4 0.78 -1.97 2.53; H5 1.40 -2.31 3.37; C6 0.24 -3.02 1.67; C7 -0.80 -2.76 0.73; C8 0.94 -4.25 1.55; H9 1.72 -4.53 2.26; Ni(s) 0.56 -0.67 -0.80; Si(s) 0.40 1.54 0.19; Si(s) -1.42 -1.04 0.51; Ni(s) -1.39 -4.02 -0.66; Si(s) 0.50 -5.16 0.02"}, "notes_on_the_results": {"doubts": ["It moves an atom of the slab by 0.88 Å, so it doesn't simply lie on the face as that was cut."]}, "run_times": ["a search for a fragment's poses with the learned potential PET-MAD (117 atoms): 911 s on 16 vCPUs (AMD EPYC).", "relaxations with a learned potential, and not DFT (117 atoms): 26 s on one shared H100.", "rev-vdW-DF2 relaxation of a slab, 3 runs (108 to 117 atoms): 33 to 249 s each on 16 vCPUs (AMD EPYC, Intel Xeon).", "rev-vdW-DF2 single point on a slab, with a search for lower electronic states, 3 runs (108 to 117 atoms): 26 to 1,089 s each on 16 vCPUs (AMD EPYC).", "r²SCAN+rVV10 single point on a slab, with a search for lower electronic states, 2 runs (108 to 117 atoms): 128 to 533 s each on 16 vCPUs (AMD EPYC, Intel Xeon).", "optB88-vdW single point on a slab, with a search for lower electronic states, 2 runs (108 to 117 atoms): 47 to 58 s each on 16 vCPUs (AMD EPYC).", "RPBE single point on a slab, with a search for lower electronic states, 2 runs (108 to 117 atoms): 43 to 45 s each on 16 vCPUs (AMD EPYC).", "rev-vdW-DF2 force constants of an adsorbate by finite differences in the DFT code, 2 runs (117 atoms): 365 to 422 s each on 16 vCPUs (AMD EPYC)."]}